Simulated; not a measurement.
{"formula": "MnV2TeO7", "space_group": "P-1", "property": "magnetic ground state among collinear orders", "method": {"name": "r²SCAN+U (U = 1.7 eV on Mn and 1 eV on V)", "program": "dft", "known_error": "On oxides and halides with a U in our tests, it told rightly whether a magnet has a net moment or is an antiferromagnet in 158 of 184, missed measured ordered moments by 0.3 μB on average, and gave an order to 10 of 11 that really have none. Its competing phases and elements may have used one too. Put on one zero, their energies agreed within 0.13 meV per atom in nine of ten, but about one magnetic run in fifty ended in another state."}, "notes": ["The moments are spins alone, and a site's is that within a sphere whose radius is about 0.4 of its atom's shortest bond.", "A label such as V1 counts that element's sites, in the structure's order.", "The values with spin–orbit coupling rest on a further run, with no atom moved and the spins started along c. All the others leave it out.", "In our tests on oxides, the gap in r²SCAN with a U missed measured ones by 0.5 eV on average, and was about as often too wide as too narrow."], "caution": "Some of these results are doubtful; see the notes after them.", "structure": {"cell": {"a": 6.71, "b": 6.906, "c": 7.843, "alpha": 94.22, "beta": 113.66, "gamma": 114.83}, "sites": [["Mn", "2i", 0.0573, 0.4322, 0.3213], ["V", "2i", 0.0081, 0.0671, 0.8268], ["V", "2i", 0.4737, 0.6129, 0.8306], ["Te", "2i", 0.4452, 0.8088, 0.2143], ["O", "2i", 0.0529, 0.1317, 0.3474], ["O", "2i", 0.1542, 0.7568, 0.2463], ["O", "2i", 0.2345, 0.0911, 0.0852], ["O", "2i", 0.2509, 0.595, 0.6173], ["O", "2i", 0.2888, 0.7251, 0.9417], ["O", "2i", 0.3224, 0.3181, 0.8667], ["O", "2i", 0.3538, 0.5147, 0.2457]], "relaxed_in": "r²SCAN+U (U = 1.7 eV on Mn and 1 eV on V)", "starting_structure": "a measured one from the Crystallography Open Database"}, "values": {"magnetic_order": "ferromagnetic", "kind_of_order_is_decided_in_this_method": true, "net_moment_μB_per_formula_unit": 7.0, "magnetisation_T": 0.56, "site_moments_μB": {"Mn": 4.11, "V1": 0.77, "V2": 0.85, "O1": -0.09, "O4": -0.09}, "with_spin_orbit": {"sizes_of_spin_moments_μB": {"Mn": 4.11, "V": 0.81}, "net_spin_moment_μB_per_formula_unit": 7.0}, "without_it_on_the_same_k_points": {"sizes_of_spin_moments_μB": {"Mn": 4.11, "V": 0.81}, "net_spin_moment_μB_per_formula_unit": 7.0}, "list_of_orders": [{"order": "parallel spins", "energy_meV_per_magnetic_atom": 0}, {"order": "spins opposed in none of the V1–V1 pairs at 2.96 Å, half of the V1–V2 pairs at 3.06 Å, half at 3.65 Å, none at 3.74 Å and none of the Mn–V1 pairs at 3.87 Å", "energy_meV_per_magnetic_atom": 1.4}, {"order": "spins opposed in all of the V1–V1 pairs at 2.96 Å, none of the V1–V2 pairs at 3.06 Å, all at 3.65 Å, none at 3.74 Å and none of the Mn–V1 pairs at 3.87 Å", "energy_meV_per_magnetic_atom": 1.9}, {"order": "Mn opposed to V (spins opposed in none of the V1–V1 pairs at 2.96 Å, none of the V1–V2 pairs at 3.06 Å, none at 3.65 Å, none at 3.74 Å and all of the Mn–V1 pairs at 3.87 Å)", "energy_meV_per_magnetic_atom": 38}]}, "ground_state": {"method": "r²SCAN+U", "program": "dft", "energy_above_hull_meV_per_atom": 0}, "notes_on_the_results": {"notes": ["By their coarse meshes of k-points, the list's energies can be several meV off.", "The pairs that O bridges at over 140° are Mn–O–V at 3.56 Å (142°) and 3.90 Å (143°); and V–O–V at 3.74 Å (145°).", "This is the lowest state found from 30 collinear starts. The list's distances and energies, per Mn or V atom, are from rougher runs with fewer k-points, on the structure relaxed from parallel spins. With the two compared states relaxed and with the full k-points, the best other state of short period lies 1.7 meV per Mn or V atom higher. An order that turns over less often, as with two layers up and two down, lies closer to parallel spins, at +1.4 meV per Mn or V atom with the full k-points, but isn't counted as the best other state. The list leaves out further states, from +2.8 up.", "The electrons with a U may settle in several states, and this is the lowest that a search found in this cell."]}}